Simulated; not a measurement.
{"formula": "Sr2BiAuO6", "space_group": "C2/m", "property": "spin–orbit splittings at the band edges", "method": {"name": "r²SCAN with spin–orbit coupling", "program": "dft", "known_error": "In our tests on 11 semiconductors with no atom heavier than tellurium, r²SCAN's split-off energies were typically 5% under the measured ones (in Carrier and Wei, arXiv:cond-mat/0403409), while its gaps are usually too narrow, and its spin splittings have had only one test against measurement (Sakano et al., arXiv:1205.3005)."}, "notes": ["The bands, and so the gap, were made self-consistent with spin–orbit coupling, with no atom moved.", "The crystal has an inversion, which with time reversal keeps every level twofold, so no band's spins are split.", "Coordinates of k are in the reciprocal axes of the conventional cell.", "The remaining notes are on the crystal's structure and ground state.", "In our tests on compounds of Rh, Ir, Pd, Pt or Au with oxygen or a halogen, the gap in r²SCAN was typically 30 to 50% narrower than HSE06's, which may itself be too wide."], "structure": {"cell": {"a": 11.363, "b": 5.587, "c": 5.153, "beta": 112.33}, "sites": [["Sr", "4i", 0.2609, 0, 0.7898], ["Bi", "2a", 0, 0, 0], ["Au", "2d", 0, 0.5, 0.5], ["O", "4i", 0.1846, 0, 0.2775], ["O", "8j", 0.0786, 0.2607, 0.8018]], "relaxed_in": "r²SCAN", "starting_structure": "a calculated one from the Alexandria database"}, "values": {"r²SCAN_gap_without_the_coupling_eV": 1.88, "r²SCAN_gap_with_the_coupling_eV": 1.86, "valence_top_at": "zone-boundary point k = (0.5, 0.5, −0.5)", "conduction_bottom_at": "Γ", "valence_spin_splitting_meV": 0, "valence_spin_splitting_coefficient_α_eV_Å": 0, "conduction_spin_splitting_meV": 0, "conduction_spin_splitting_coefficient_α_eV_Å": 0}, "ground_state": {"method": "r²SCAN", "program": "dft", "energy_above_hull_meV_per_atom": 38, "magnetic_order": "none"}, "notes_on_the_results": {"notes": ["Without the coupling, neither edge is a threefold level that lies clear of the other bands, so no split-off energy is given."]}, "run_times": {"this_property": ["r²SCAN+SOC single point with band energies (10 atoms, 60 k-points, with a search for the band edges over many further k-points): 14 s on 16 vCPUs (AMD EPYC)."]}}